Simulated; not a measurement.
{"formula": "Zn2InF8", "space_group": "P-1", "property": "magnetic ground state among collinear orders", "method": {"name": "r²SCAN+rVV10", "program": "dft", "known_error": "On insulators without a U in our tests, it told rightly whether a magnet has a net moment or is an antiferromagnet in 124 of 135, missed measured ordered moments by 0.4 μB on average, and gave an order to 9 of 22 that really have none. Its competing phases and elements may have used any of our builds. Put on one zero, their energies agreed within 0.13 meV per atom in nine of ten, but about one magnetic run in fifty ended in another state."}, "notes": ["The moments are spins alone, and a site's is that within a sphere whose radius is about 0.4 of its atom's shortest bond.", "A label such as F1 counts that element's sites, in the structure's order.", "By the formula's charges, its anions' p bands have holes, which r²SCAN+rVV10 tends to spread too far. A real crystal would probably trap those, on single anions or between two, and so have a wider gap."], "caution": "Some of these results are doubtful; see the notes after them.", "values": {"magnetic_order": "ferromagnetic", "kind_of_order_is_decided_in_this_method": false, "net_moment_μB_per_formula_unit": 1.0, "magnetisation_T": 0.084, "site_moments_μB": {"Zn": 0.17, "F1": 0.06, "F2": 0.12, "F3": 0.15}, "list_of_orders": [{"order": "spins opposed in none of the Zn–Zn pairs at 3.22 Å, none at 4.61 Å and all at 7.01 Å", "energy_meV_per_magnetic_atom": 0.0}, {"order": "parallel spins", "energy_meV_per_magnetic_atom": 0}, {"order": "spins opposed in none of the Zn–Zn pairs at 3.22 Å, all at 4.61 Å and none at 7.01 Å", "energy_meV_per_magnetic_atom": 0.9}, {"order": "spins opposed in none of the Zn–Zn pairs at 3.22 Å, all at 4.61 Å and all at 7.01 Å", "energy_meV_per_magnetic_atom": 1.0}]}, "structure": {"cell": {"a": 3.216, "b": 4.769, "c": 9.613, "alpha": 97.69, "beta": 92.36, "gamma": 107.57}, "sites": [["Zn", "2i", 0.3043, 0.5431, 0.3584], ["In", "1a", 0, 0, 0], ["F", "2i", 0.1245, 0.2577, 0.1956], ["F", "2i", 0.0868, 0.2502, 0.6846], ["F", "2i", 0.3769, 0.7057, 0.5574], ["F", "2i", 0.3974, 0.757, 0.0605]], "relaxed_in": "r²SCAN+rVV10", "starting_structure": "a calculated one from the Alexandria database"}, "ground_state": {"method": "r²SCAN+rVV10", "program": "dft", "energy_above_hull_meV_per_atom": 111}, "notes_on_the_results": {"notes": ["By their coarse meshes of k-points, the list's energies can be several meV off.", "The crystal's relaxation moved far from the starting structure.", "The magnetic order is undecided, since the lowest states are too close to rank with confidence. One of them has opposed spins and no net moment, and the values are for another.", "This is the lowest state found from 23 collinear starts. The list's distances and energies, per Zn, are from rougher runs with fewer k-points, on the structure relaxed from parallel spins. With the full k-points, and relaxed only where that promised a gain, the best other state lies within 0.1 meV per Zn of it. The gap depends on the order: in r²SCAN+rVV10 and on the same k-points, another state, with opposed spins and no net moment, has a gap that is 0.07 eV wider. The list leaves out further states, from +3.4 up."]}}